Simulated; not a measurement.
{"formula": "GeO2", "space_group": "P2_1/c", "property": "relaxed structure and formation energy", "method": {"name": "r²SCAN", "program": "dft", "known_error": "On oxides and halides in our tests, it missed measured formation enthalpies by 0.07 eV per atom and volumes by 1% on average. Its competing phases and elements may have used any of our builds. Put on one zero, their energies agreed within 0.13 meV per atom in nine of ten, but about one magnetic run in fifty ended in another state."}, "notes": ["A learned potential took the relaxation's first steps, and DFT finished it. No distortion of lower symmetry was looked for, except any that an order of spins or orbitals brings, so the crystal may be unstable against one.", "The hull is built from a list of measured and predicted phases of these elements, in the same method. Most of those were relaxed by a learned potential and then loosely by DFT, which in a few left the potential's cell as it was.", "A label such as Ge1 counts that element's sites, in the structure's order.", "The formation energy is relative to diamond Ge and O₂ molecules.", "The gap in r²SCAN is typically 20 to 30% too narrow, by our tests."], "values": {"formation_energy_eV_per_atom": -1.789, "energy_above_hull_meV_per_atom": 29, "cohesive_energy_eV_per_atom": 4.98, "band_gap_eV": 2.86, "gap_is_direct": false, "least_direct_gap_eV": 2.91, "density_g_per_cm3": 6.31, "volume_Å3_per_atom": 9.18, "magnetic_order": "none", "dimensions_of_bonding": 3, "is_polar": false, "nearest_neighbours_Å": {"Ge–O": 1.86}, "neighbours": {"Ge1": "6 O (4 at 1.88 and 2 at 1.92 Å) [GeO₆ octahedron, angles 81 to 99°]", "Ge2": "6 O at 1.86 to 1.94 Å [GeO₆ octahedron, angles 80 to 99°]", "O1": "3 Ge (1 at 1.87, 1 at 1.88 and 1 at 1.92 Å)", "O2": "3 Ge (1 at 1.86, 1 at 1.88 and 1 at 1.93 Å)", "O3": "3 Ge (1 at 1.87, 1 at 1.88 and 1 at 1.94 Å)"}, "shortest_distances_of_other_pairs_Å": {"Ge–Ge": 2.89}, "lowest_mixture_of_other_formulas": [{"formula": "Ge7O16", "space_group": "P-43m", "share_of_atoms": 0.697, "formation_energy_eV_per_atom": -1.255, "structure_is_from": "the Materials Project"}, {"formula": "Ge2O3", "space_group": "R-3", "share_of_atoms": 0.303, "formation_energy_eV_per_atom": -1.557, "structure_is_from": "OQMD"}], "energy_above_that_mixture_meV_per_atom": -442}, "measured": ["Measured on GeO2 (rutile, P42/mnm): band gap 4.68 eV (10 K, optical absorption).", "Measured on GeO2 (rutile, P42/mnm): band gap 4.68 eV.", "Measured on GeO2 (tetragonal, P42/mnm): cohesive energy 4.9919 eV per atom (0 K).", "Measured on GeO2 (phase not stated): cohesive energy 340.9 kcal/mol (atomization energy per formula unit).", "Measured on GeO2 (rutile, P42/mnm): cohesive energy 340.9 kcal/mol, or 4.928 eV per atom.", "Measured on GeO2 (phase not stated): density 4.28 g/cm³.", "Measured on GeO2 (phase not stated): density 4.228 g/cm³ (298 K).", "Measured on GeO2 (phase not stated): formation enthalpy -558 kJ/mol (298 K).", "Measured on GeO2 (phase not stated): formation enthalpy -580 kJ/mol (298 K).", "Measured on GeO2 (amorphous): formation enthalpy -540 kJ/mol.", "Measured on GeO2 (P42/mnm): volume 9.23 Å³/atom (diffraction).", "Measured on GeO2 (P42/mnm): volume 9.21 Å³/atom (diffraction).", "Measured on GeO2 (P42/mnm): volume 9.22 Å³/atom (diffraction)."], "structure": {"cell": {"a": 7.348, "b": 4.32, "c": 5.321, "beta": 101.96}, "sites": [["Ge", "2a", 0, 0, 0], ["Ge", "4e", 0.3347, 0.0033, 0.7943], ["O", "4e", 0.1111, 0.7157, 0.2648], ["O", "4e", 0.2221, 0.2291, 0.0345], ["O", "4e", 0.4463, 0.7332, 0.5972]], "relaxed_in": "r²SCAN", "before_relaxation": {"source": "a calculated one from the Open Quantum Materials Database", "space_group": "P2_1/c", "cell": {"a": 7.379, "b": 4.323, "c": 5.365, "beta": 101.62}, "sites": [["Ge", "2a", 0, 0, 0], ["Ge", "4e", 0.3349, 0.0037, 0.7932], ["O", "4e", 0.1121, 0.7187, 0.2669], ["O", "4e", 0.2213, 0.2318, 0.0319], ["O", "4e", 0.4469, 0.7347, 0.5962]]}}, "notes_on_the_results": {"notes": ["Through its 6 O, each Ge shares edges with 2 Ge, and corners with 8 Ge (Ge–O–Ge 127 to 130°).", "The crystal lies 29 meV per atom above another structure of this formula, one from the Materials Project in space group P4_2/mnm. That structure has a formation energy of −1.818 eV per atom and 9.3 Å³ per atom, and is listed with 6 atoms in its primitive cell. On its own mesh of k-points, that structure's gap is 2.5 eV in r²SCAN.", "No moments survive from a start with parallel spins.", "The band gap is indirect, from a point near k = (0, 0.29, 0) to Γ. The least direct gap lies at Γ. Here k is in the reciprocal axes of the conventional cell."]}, "run_times": {"relaxation_and_ground_state": ["The learned potential PET-MAD, first guess at the structure, which DFT may not use (18 atoms): 14 s on 4 vCPUs (Intel Xeon).", "r²SCAN single point (18 atoms, 60 k-points, spin-polarised): 15 s on 4 vCPUs (AMD EPYC).", "r²SCAN single point (18 atoms, 240 k-points): 9 s on 16 vCPUs (AMD EPYC).", "r²SCAN relaxation (18 atoms, 60 k-points, 5 steps): 8 s on 16 vCPUs (AMD EPYC).", "r²SCAN single point with band energies (18 atoms, 60 k-points, bands at 120 k-points): 9 s on 16 vCPUs (AMD EPYC).", "r²SCAN single point with band energies (18 atoms, 60 k-points, bands at 15 k-points): 12 s on 4 vCPUs (AMD EPYC).", "Together these used 9.7 vCPU-minutes."]}}